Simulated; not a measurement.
{"formula": "Co2InSnO6", "space_group": "R3", "property": "electric field gradients and quadrupole couplings", "method": {"name": "r²SCAN+U (U = 2.3 eV on Co)", "program": "dft", "known_error": "In our tests on 74 crystals, none a known magnet or with a U, 83 quadrupole couplings lay typically 10% from the measured ones, but small ones can be far off, and in four salts with nearly degenerate d orbitals Fe's Mössbauer splittings were mostly 1.6 to 3 times too large."}, "notes": ["The gradients are for atoms at rest. Vzz is the tensor's principal value of largest size. A coupling is the size of eQVzz/h, for the isotope's tabulated quadrupole moment Q (Stone, IAEA, INDC(NDS)-0833, 2021). A site's number counts its element's sites in the structure's order.", "Spin–orbit coupling is left out, which can move the gradients at and beside In and Sn. In our tests it moved some heavy elements' by next to nothing, and Bi's in Bi₂Se₃ by over half.", "The gradients are those of the magnetic state, whose order, uneven filling of the orbitals or slight distortion can give a site a gradient or an asymmetry that the structure's symmetry forbids. Where it makes a site's atoms differ, the largest is given. An NQR line leaves out the hyperfine field of that order, which would split it.", "The remaining notes are on the crystal's structure and ground state.", "In our tests on oxides, the gap in r²SCAN with a U missed measured ones by 0.5 eV on average, and was about as often too wide as too narrow.", "r²SCAN+U can choose the wrong magnetic order, or give one to a crystal that really has none."], "caution": "The crystal's structure or ground state is in some doubt; see the notes after the results.", "structure": {"cell": {"a": 5.193, "c": 14.027}, "sites": [["Co", "3a", 0, 0, 0], ["Co", "3a", 0, 0, 0.4822], ["In", "3a", 0, 0, 0.2063], ["Sn", "3a", 0, 0, 0.6926], ["O", "9b", 0.0038, 0.2955, 0.0868], ["O", "9b", 0.0077, 0.6273, 0.2619]], "relaxed_in": "r²SCAN+U (U = 2.3 eV on Co)", "starting_structure": "a calculated one from the Alexandria database"}, "values": {"sites": {"Co1": {"Vzz_1e21_V_per_m2": -1.05, "asymmetry": 0.0, "isotope": "59Co", "quadrupole_coupling_size_MHz": 10.7, "highest_NQR_line_MHz": 2.29}, "Co2": {"Vzz_1e21_V_per_m2": 9.79, "asymmetry": 0.0, "isotope": "59Co", "quadrupole_coupling_size_MHz": 99.4, "highest_NQR_line_MHz": 21.3}, "In": {"Vzz_1e21_V_per_m2": 5.56, "asymmetry": 0.0, "Vzz_axis": "along c", "isotope": "115In", "quadrupole_coupling_size_MHz": 104, "highest_NQR_line_MHz": 17.3}, "Sn": {"Vzz_1e21_V_per_m2": 4.98, "asymmetry": 0.0}, "O1": {"Vzz_1e21_V_per_m2": -6.3, "asymmetry": 0.23, "isotope": "17O", "quadrupole_coupling_size_MHz": 3.9, "highest_NQR_line_MHz": 1.16}, "O2": {"Vzz_1e21_V_per_m2": -5.7, "asymmetry": 0.48, "isotope": "17O", "quadrupole_coupling_size_MHz": 3.53, "highest_NQR_line_MHz": 1.02}}}, "ground_state": {"method": "r²SCAN+U", "program": "dft", "energy_above_hull_meV_per_atom": 62, "magnetic_order": "ferromagnetic"}, "notes_on_the_results": {"notes": ["By Löwdin's projections, In's p orbital along the axis of Vzz holds 0.40 electrons, and the two across it 0.41 each on average. These counts move charge from anions to cations, so they compare only between sites with like neighbours, and to about 0.03 electron. In our tests an imbalance of under 0.2 electron followed the gradient poorly.", "The remaining notes are on the crystal's structure and ground state.", "The electrons with a U may settle in several states, and this is the lowest that a search found in this cell."]}, "run_times": {"this_property": ["r²SCAN+U single point with electric field gradients (10 atoms, 8×8×8 k-mesh, spin-polarised): 44 s on 16 vCPUs (Intel Xeon).", "r²SCAN+U single point (10 atoms, 8×8×8 k-mesh, spin-polarised): 39 s on 16 vCPUs (Intel Xeon).", "Together these used 22 vCPU-minutes."]}}